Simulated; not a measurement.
{"formula": "Na3Bi2NpS6", "space_group": "C2/m", "property": "effective masses", "method": {"name": "r²SCAN without spin–orbit coupling or phonons, as the bare bands' conductivity masses, averaged over each edge's carriers at 300 K", "program": "The DFT code and BoltzTraP2 26.3.1"}, "notes": ["A carrier's mass is the harmonic mean over directions.", "The distance to the next band is the least at one k-point, among the states within 0.1 eV of the edge.", "The masses are averaged over magnetic domains.", "The moments are held in their order, which a real crystal may have lost at 300 K. Another order, even of nearly the same energy, can halve or double a heavy mass.", "Values are capped at 50 mₑ. A heavier mass is only rough, and the interpolation's noise can make it far too light.", "In reality an actinide's 5f bands are much changed by spin–orbit coupling and by correlation, which are left out, so the figures for any edge that is made of them are only a rough guide.", "The remaining notes are on the crystal's structure and ground state.", "A partly filled 5f shell has several states in r²SCAN, and a calculation can end in one that is up to 0.1 eV per atom above the lowest, with another gap and another ranking of the magnetic orders.", "The ground state's moments on neptunium are the spins alone, without the orbital moments that spin–orbit coupling brings. The real moments on neptunium, and their order, may be quite different, or they may vanish.", "r²SCAN puts the filled 5f levels of neptunium too high and the empty ones too low, so the real gap may be much wider than r²SCAN's.", "The ground state's two gaps alone don't show whether spin–orbit coupling has inverted the bands.", "With spin–orbit coupling a gap in r²SCAN is usually too narrow, unless the bands are inverted, so it needn't be nearer the real one than the gap without.", "r²SCAN can choose the wrong magnetic order, or give one to a crystal that really has none."], "caution": "Some of these results are doubtful; see the notes after them.", "values": {"electron_mass_mₑ": 0.85, "electron_masses_by_direction_mₑ": {"at 2° from a": 0.57, "along b": 0.58, "at 2° from the normal to the ab plane": 22}, "electron_density_of_states_mass_mₑ": 1.8, "effective_density_of_conduction_states_at_300_K_per_cm3": 5.9e+19, "distance_to_the_next_conduction_band_of_its_spin_eV": 0.25, "hole_mass_mₑ": "over 50", "hole_masses_by_direction_mₑ": {"normal to the ab plane": 35, "along b": "over 50", "along a": "over 50"}, "hole_density_of_states_mass_mₑ": 14, "effective_density_of_valence_states_at_300_K_per_cm3": 1.4e+21, "distance_to_the_next_valence_band_of_its_spin_eV": 0.11}, "structure": {"cell": {"a": 7.035, "b": 12.183, "c": 7.113, "beta": 109.21}, "sites": [["Na", "2a", 0, 0, 0], ["Na", "4g", 0, 0.33, 0], ["Bi", "4h", 0, 0.1664, 0.5], ["Np", "2d", 0, 0.5, 0.5], ["S", "4i", 0.2469, 0, 0.7381], ["S", "8j", 0.2452, 0.3339, 0.7374]], "relaxed_in": "r²SCAN", "starting_structure": "a calculated one from the Alexandria database"}, "ground_state": {"method": "r²SCAN", "program": "dft", "energy_above_hull_meV_per_atom": 2, "magnetic_order": "antiferromagnetic", "kind_of_order_is_decided_in_this_method": false}, "notes_on_the_results": {"notes": ["Spin–orbit coupling, which is left out, takes much of r²SCAN's gap, so the real masses may be far from these, and even several times lighter.", "Holes: 35.2 mₑ normal to the ab plane, 53 along b and 180 along a, with a harmonic mean of 57. Their density-of-states mass, with all bands and valleys, is 14.5 mₑ. At the edge's own wavevector, the next band of its spin lies 0.23 eV lower. Among the states within 0.1 eV of the edge, that vertical distance falls to about 0.11 eV.", "The gap of these bands, 1.23 eV, is well under HSE06's, 2.21, so their edges may be other states than the real ones, or have other shapes.", "The magnetic cell is twice as large as the crystal's primitive cell. That folds the bands, so the next band can be the same one, brought from another wavevector.", "The remaining notes are on the crystal's structure and ground state.", "Its orders lie further apart than couplings of spins could put them, mostly by their fillings of the 5f orbitals, so the order is in doubt."], "on_the_method": {"known_error": "We have no test on magnets or on bands as narrow as its holes', whose masses depend strongly on the functional, and whose real carriers often hop as small polarons."}}, "run_times": {"this_property": ["r²SCAN single point with band energies, 6 runs (24 atoms, 80 k-points, spin-polarised): from 5.5 min to 16 min (both of those: bands at 320 k-points) on 16 vCPUs, summing to 61 min.", "BoltzTraP2, band interpolation and Boltzmann transport (24 atoms, 14 bands, 573 irreducible k-points): 6 s on 4 vCPUs (AMD EPYC).", "Together these used 16 vCPU-hours."]}}